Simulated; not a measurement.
{"formula": "Ba2In4GaSn3", "space_group": "P-4m2", "property": "plasma frequency and Fermi velocity", "method": {"name": "r²SCAN", "program": "The DFT code and BoltzTraP2 26.3.1", "known_error": "In our tests on 28 metals, its plasma frequencies missed the measured ones by 13% in the median and were mostly too high, most of all in the magnets Fe and FeSn, at 1.7 and 2.6 times the measured."}, "notes": ["BoltzTraP2 interpolated the bands from 1140 irreducible k-points. The sums over the Fermi surface are at 300 K, without spin–orbit coupling. The plasma frequency is Drude's, unscreened. All electrons are taken to have one mean free path λ, which isn't calculated. Correlations that make electrons heavier are left out.", "The remaining notes are on the crystal's structure and ground state.", "r²SCAN puts grey tin, the reference for Sn, about 0.1 eV per atom too far below white tin, the metal (against the real difference in Mehl et al., arXiv:2010.07168). So a metal's formation energy can be about 0.1 eV too high for each Sn atom, as our fit to measured intermetallics also finds, with a wide scatter. That changes its energy above the hull only where elemental Sn is a competing phase."], "values": {"plasma_frequency_eV": 4.63, "rms_fermi_velocity_1e5_m_per_s": 9.6, "resistivity_times_mean_free_path_1e-16_ohm_m2": 23.8, "lowest_plasma_frequency_eV": 1.22, "highest_plasma_frequency_eV": 5.6, "resistivity_times_mean_free_path_along_best_axis_1e-16_ohm_m2": 16.6, "resistivity_times_mean_free_path_along_worst_axis_1e-16_ohm_m2": 189}, "structure": {"cell": {"a": 5.24, "c": 11.133}, "sites": [["Ba", "2g", 0, 0.5, 0.2616], ["In", "1a", 0, 0, 0], ["In", "1b", 0.5, 0.5, 0], ["In", "2g", 0, 0.5, 0.6151], ["Ga", "1c", 0.5, 0.5, 0.5], ["Sn", "1d", 0, 0, 0.5], ["Sn", "2g", 0, 0.5, 0.8721]], "relaxed_in": "r²SCAN", "starting_structure": "a calculated one from the Alexandria database"}, "ground_state": {"method": "r²SCAN", "program": "dft", "energy_above_hull_meV_per_atom": 36, "magnetic_order": "none"}, "notes_on_the_results": {"notes": ["The plasma frequency is 5.60 eV in the ab plane and 1.22 along c, with a root mean square of 4.63. On their own k-mesh, these sums have 0.27 states per eV and atom at the Fermi level.", "The resistivity times λ is 16.6 × 10⁻¹⁶ Ω m² in the ab plane and 189 along c, with a harmonic mean of 23.8."]}, "run_times": {"this_property": ["r²SCAN single point with band energies (10 atoms, 144 k-points, bands at 40 k-points): 36 s on 4 vCPUs (AMD EPYC).", "r²SCAN single point with band energies, 8 runs (10 atoms, 144 k-points): from 15 s (bands at 75 k-points) to 94 s (bands at 1,140 k-points) on 16 vCPUs (AMD EPYC), summing to 6.1 min.", "BoltzTraP2, band interpolation and Boltzmann transport, 5 runs (10 atoms): from 5 s (6 bands, 75 irreducible k-points) to 19 s (6 bands, 1,140 irreducible k-points) on 4 vCPUs (AMD EPYC), summing to 44 s.", "Together these used 1.7 vCPU-hours."]}}